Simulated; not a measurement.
{"formula": "BaNdGaO4", "space_group": "P2_12_12_1", "property": "point defect", "of": {"defect": "Ba vacancy"}, "method": {"name": "r²SCAN supercell at one k-point, searched from several starting structures in PBEsol, corrected for its size, and set against HSE06's band edges", "program": "VASP 6.6.1, with our DFT code for the band edges and the permittivity, and pydefect 0.10.1 for the correction", "known_error": "This sort of defect wasn't checked systematically, but donors' levels deeper than 0.1 eV were 0.4 eV from measured ones on average, and anion vacancies' 0.6 eV, and localised holes were up to 0.8 eV too deep; formation energies were 0.5 eV off for Schottky and Frenkel pairs, nearly all in halides, and a like calculation of neutral oxygen vacancies was 0.8 eV off."}, "notes": ["Charges from +4 to −2 were calculated, in a supercell of 112 atoms whose images lie 12.2 Å apart. There, at one mean-value k-point, away from Γ, VASP relaxed 59 defect structures with PBEsol, and then, with r²SCAN, the best at each charge that the defect held. A relaxation stops, often at its first step in the second functional, once it is predicted to gain under 4 meV more in the first or 8 meV in the second, and that gain is counted. One that runs out of steps may have up to 50 meV left. The size correction (after Kumagai and Oba) uses a static permittivity of 17.2 to 19.2 by axis.", "Aligned by the mean electrostatic potential, HSE06's valence-band top lies 0.76 eV below r²SCAN's, and its conduction-band bottom 0.23 eV above r²SCAN's, whose gap is 4.49 eV with the supercell's settings. The 4f electrons of Nd are held in the core, so any band edge, level or trapping that they would bring is left out. Unless it is said below, a deep level stays put while those edges move, so its depth changes by that edge's shift.", "At a charge of 0 or above, the vacancy's holes can bond the anions around it in many ways. So further starting structures brought those anions together, or moved one towards the empty site. The most promising new structures, if any, were also relaxed in r²SCAN, and count where it finds them clearly lower. A still lower one isn't ruled out.", "The remaining notes are on the crystal's structure and ground state.", "Nd is calculated as trivalent, with its 4f electrons held in the core, so their moment and levels are left out. Its PAW file is pslibrary's, regenerated with an added f projector that was set by agreement with VASP.", "The gap in r²SCAN is usually too narrow, but the 4f levels that are left out, above all Pr's and Tb's, can really lie inside a wide gap, and make the real one narrower still."], "caution": "Some of these results are doubtful; see the notes after them.", "values": {"host_band_gap_eV": 5.47, "stable_charges": [2, 0, -1, -2], "further_charges_may_be_stable": true, "transition_levels": [{"charges": "+2/0", "above_valence_band_eV": 0.34, "below_conduction_band_eV": 5.14}, {"charges": "0/-1", "above_valence_band_eV": 1.15, "below_conduction_band_eV": 4.33}, {"charges": "-1/-2", "above_valence_band_eV": 1.2, "below_conduction_band_eV": 4.27, "kind": "hole localised at the defect"}], "formation_energy_with_fermi_level_at_valence_band_top_eV": {"+2": 2.97, "+1": 4.12, "0": 3.64, "-1": 4.79, "-2": 5.99}, "formation_energy_with_fermi_level_in_mid_gap_eV": 0.52, "growth_for_these_energies": {"favours_the_defect": "most", "chemical_potentials_from_elements_at_0_K_eV": {"Ba": -4.97}, "in_equilibrium_with": ["O₂ gas at 1000 K and 1 bar", "solid Ba₃Ga₄O₉ from the Materials Project", "solid Nd₃GaO₆ from the Materials Project"]}, "opposite_growth": {"chemical_potentials_from_elements_at_0_K_eV": {"Ba": -1.78}, "in_equilibrium_with": ["solid Ba₆Nd₂Ga₄O₁₅ from the Materials Project", "solid BaGa₄ from the Materials Project", "solid Nd₂O₃ from the Materials Project"], "adds_to_formation_energy_eV": 3.19}, "unpaired_electrons": {"+2": 0, "0": 0, "-1": 1, "-2": 0}, "capture_of_a_carrier": {"charge_before": -1, "captures": "electron", "zero_phonon_line_eV": 4.27, "relaxation_energy_eV": 1.22, "mean_phonon_energy_meV": 48, "huang_rhys_factor": 25.5, "classical_barrier_to_nonradiative_capture_eV": 1.92, "emission_peak_if_radiative_eV": 3.06, "emission_width_at_300_K_eV": 0.66}}, "structure": {"cell": {"a": 5.861, "b": 7.113, "c": 9.942}, "sites": [["Ba", "4a", 0.0058, 0.0797, 0.4211], ["Nd", "4a", 0.0136, 0.2476, 0.7996], ["Ga", "4a", 0.0134, 0.5347, 0.4172], ["O", "4a", 0.0009, 0.9017, 0.9227], ["O", "4a", 0.1648, 0.7504, 0.4707], ["O", "4a", 0.2436, 0.4469, 0.3036], ["O", "4a", 0.2445, 0.9859, 0.183]], "relaxed_in": "r²SCAN", "starting_structure": "a measured one from the Crystallography Open Database"}, "ground_state": {"method": "r²SCAN", "program": "our DFT code", "energy_above_hull_meV_per_atom": 0, "magnetic_order_without_4f_moments": "none"}, "notes_on_the_results": {"notes": ["The level (+2/0) takes more than one electron at once (negative U), and there the charge +1 lies 0.81 eV higher. At the level (−1/−2) the hole is localised on a single O (one with 1 Ba, 1 Ga and 2 Nd neighbours). Its energy is taken from the orbital that it empties, in the distorted cell with that orbital filled, since r²SCAN would spread it out, and moves with the valence-band top from r²SCAN to HSE06.", "At a charge of −2, its 7 nearest O (at first 2.57 to 3.02 Å away) move about 0.15 Å outwards. At a charge of 0, one O atom nearby moves 1.6 Å, and then has 1 O at 1.51 Å. At a charge of +2, one O atom nearby moves 1.7 Å, and then has 1 O at 1.51 Å, while 2 other O atoms move 1.0 to 1.6 Å, and 4 atoms have between them formed 2 O–O bonds of 1.51 Å. At a charge of −1 the defect has the localised hole. 66% of its orbital is on one O, with 19% on another O nearby. The first O's bond to Ga, of 1.86 Å, lengthens by 0.01 Å, its 2 bonds to Nd, of 2.40 to 2.49 Å, lengthen by between 0.04 and 0.20 Å, and its bond to Ba, of 3.05 Å, lengthens by 0.23 Å. The O moves 0.23 Å relative to those neighbours.", "At a charge of −1 the defect can capture an electron from the conduction-band bottom, which frees 4.27 eV. The atoms then move, by 3.5 amu^½ Å in mass-weighted distance, and give 1.22 eV to phonons, so the emission peaks at 3.06 eV. Of that relaxation, 0.28 eV is the correction for the cell's size, mostly for the ions' polarisation beyond it. The motion and its forces are only those within the cell. By the forces that set off that motion, the phonons' mean energy is 48 meV, and so the Huang–Rhys factor is 26. That makes the band 0.57 eV wide at half its height in the cold, and 0.66 eV at 300 K. The two states' parabolas cross 1.9 eV up, which is the classical barrier to capture without light. Any error in HSE06's gap passes into these energies. Stiff modes rule the phonons' mean energy, so the Huang–Rhys factor is a lower bound. The electron is taken from its band's edge, though by this method it first traps itself in this crystal, by 0.83 eV, which would lower the zero-phonon line by as much. In our tests in GaN, this method's emission peaks were 0.15 to 0.9 eV too low.", "With the Fermi level at the valence-band top, Nd on Ba's site and a distant vacancy of Nd together cost 1.5 eV less, so there this vacancy may turn into such a pair. By this method a hole also traps itself in the perfect crystal, by 0.59 eV, so no more than the rest of its depth binds it to the defect.", "O₂ is taken as no richer than at 1000 K and 1 bar, and all else is at 0 K. With the Fermi level less than 2.48 eV below the conduction-band bottom its energy is below zero, so it would form until it had pushed the Fermi level back.", "The level (+2/0) lies inside r²SCAN's own valence band, and would leave the gap if it moved with that edge to HSE06's. By this method, the last hole at a charge of +2 is bound hardly more deeply, if at all, than one that traps itself in the perfect crystal, which gains 0.59 eV with its self-interaction avoided. So it may belong or pass to the host, and that charge may not be stable. The charge −1 is stable by only 0.03 eV, which is within this method's error, so it may not be stable at all. Only the nearest neighbours are listed, so longer bonds may be left out. HSE06 often makes so wide a gap too narrow, by a few tenths of an eV or, in the widest, by over 2 eV, so levels may lie further from one edge or both than is given, and one just inside the true gap may be missed. The edges' error also passes into the formation energies of charged states, and of those with a shallow or localised carrier."]}, "run_times": {"this_property": ["Our DFT code, r²SCAN single point (28 atoms, 24 k-points): 18 s on 4 vCPUs (AMD EPYC).", "Our DFT code, HSE06 single point with band energies (28 atoms, 18 k-points, bands at 2 k-points): 4.8 min on 16 vCPUs (Intel Xeon).", "Our DFT code, r²SCAN single point with band energies (28 atoms, 60 k-points, bands at 4 k-points): 39 s on 4 vCPUs (AMD EPYC).", "Our DFT code, r²SCAN DFPT Γ-point phonons, permittivity and Born charges with their ground state (28 atoms, 24 k-points, 96-point k-mesh for the field's response in a reduced basis): 17 min on 16 vCPUs (AMD EPYC).", "pydefect, finite-size charge corrections, 47 runs: 2 to 8 s each on 4 vCPUs, summing to 2.5 min.", "Its runs, timed or not, include those on the perfect crystal, and any on an element, but not those behind its hull of competing phases."]}}